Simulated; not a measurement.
{"formula": "ScIr2Al", "space_group": "Fm-3m", "property": "plasma frequency and Fermi velocity", "method": {"name": "r²SCAN", "program": "The DFT code and BoltzTraP2 26.3.1", "known_error": "In our tests on 28 metals, its plasma frequencies missed the measured ones by 13% in the median and were mostly too high, most of all in the magnets Fe and FeSn, at 1.7 and 2.6 times the measured."}, "notes": ["BoltzTraP2 interpolated the bands from 752 irreducible k-points. The sums over the Fermi surface are at 300 K, without spin–orbit coupling. The plasma frequency is Drude's, unscreened. All electrons are taken to have one mean free path λ, which isn't calculated. Correlations that make electrons heavier are left out."], "structure": {"cell": {"a": 6.2}, "sites": [["Sc", "4a", 0, 0, 0], ["Ir", "8c", 0.25, 0.25, 0.25], ["Al", "4b", 0.5, 0.5, 0.5]], "relaxed_in": "r²SCAN", "starting_structure": "a calculated one from the Open Quantum Materials Database"}, "values": {"plasma_frequency_eV": 1.62, "rms_fermi_velocity_1e5_m_per_s": 5.02, "resistivity_times_mean_free_path_1e-16_ohm_m2": 101}, "ground_state": {"method": "r²SCAN", "program": "dft", "energy_above_hull_meV_per_atom": 0, "magnetic_order": "none"}, "notes_on_the_results": {"notes": ["On their own k-mesh, these sums have 0.059 states per eV and atom at the Fermi level."]}, "run_times": {"this_property": ["r²SCAN single point with band energies, 7 runs (4 atoms, 9×9×9 k-mesh): from 5 s (bands at 120 k-points) to 14 s (bands at 752 k-points) on 4 vCPUs (AMD EPYC), summing to 63 s.", "BoltzTraP2, band interpolation and Boltzmann transport, 4 runs (4 atoms, 5 bands): from 7 s (56 irreducible k-points) to 15 s (752 irreducible k-points) on 4 vCPUs (AMD EPYC), summing to 43 s.", "Together these used 7.1 vCPU-minutes."]}}